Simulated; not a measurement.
{"formula": "ZnP2", "space_group": "Pna2_1", "property": "relaxed structure and formation energy", "method": {"name": "r²SCAN", "program": "dft", "known_error": "On compounds other than oxides and halides in our tests, it missed measured formation enthalpies by 0.06 eV per atom and volumes by 1.6% on average. Its competing phases and elements may have used any of our builds. Put on one zero, their energies agreed within 0.13 meV per atom in nine of ten, but about one magnetic run in fifty ended in another state."}, "notes": ["A learned potential took the relaxation's first steps, and DFT finished it. No distortion of lower symmetry was looked for, except any that an order of spins or orbitals brings, so the crystal may be unstable against one.", "The hull is built from a list of measured and predicted phases of these elements, in the same method. Most of those were relaxed by a learned potential and then loosely by DFT, which in a few left the potential's cell as it was.", "A label such as P1 counts that element's sites, in the structure's order.", "The formation energy is relative to hcp Zn and black P (measured enthalpies usually start from red P or else from white P, which lies higher).", "The gap in r²SCAN is typically 20 to 30% too narrow, by our tests."], "structure": {"cell": {"a": 9.228, "b": 5.108, "c": 5.005}, "sites": [["Zn", "4a", 0.1481, 0.0969, 0], ["P", "4a", 0.0034, 0.7414, 0.156], ["P", "4a", 0.132, 0.4306, 0.3354]], "relaxed_in": "r²SCAN", "before_relaxation": {"source": "a calculated one from the Alexandria database", "space_group": "Pna2_1", "cell": {"a": 9.322, "b": 5.15, "c": 5.041}, "sites": [["Zn", "4a", 0.1487, 0.0975, 0], ["P", "4a", 0.0037, 0.7409, 0.1559], ["P", "4a", 0.1309, 0.4311, 0.3361]]}}, "values": {"formation_energy_eV_per_atom": -0.329, "energy_above_hull_meV_per_atom": 0, "cohesive_energy_eV_per_atom": 3.08, "band_gap_eV": 1.66, "gap_is_direct": false, "least_direct_gap_eV": 2.02, "density_g_per_cm3": 3.58, "volume_Å3_per_atom": 19.66, "magnetic_order": "none", "dimensions_of_bonding": 3, "is_polar": true, "nearest_neighbours_Å": {"P–P": 2.18, "Zn–P": 2.35}, "neighbours": {"Zn": "4 P at 2.35 to 2.40 Å [ZnP₄ tetrahedron, angles 100 to 124°]", "P1": "2 P at 2.18 and 2.22 Å and 2 Zn at 2.37 and 2.39 Å", "P2": "2 P at 2.18 and 2.22 Å and 2 Zn at 2.35 and 2.40 Å"}, "shortest_distances_of_other_pairs_Å": {"Zn–Zn": 3.84}, "lowest_mixture_of_other_formulas": [{"formula": "Zn7P10", "space_group": "Fdd2", "share_of_atoms": 0.63, "formation_energy_eV_per_atom": -0.244, "structure_is_from": "the Materials Project"}, {"formula": "ZnP4", "space_group": "P4_12_12", "share_of_atoms": 0.37, "formation_energy_eV_per_atom": -0.15, "structure_is_from": "the Materials Project"}], "energy_above_that_mixture_meV_per_atom": -120}, "measured": ["Measured on ZnP2 (black modification (type 2)): band gap 1.6 eV (single crystal, 2 K, from C exciton series, E parallel to c).", "Measured on ZnP2 (P41212): band gap 2.21 eV (optical spectra).", "Measured on ZnP2 (P41212): band gap 2.14 eV (300 K, indirect absorption edge).", "Measured on ZnP2 (phase not stated): density 3.51 g/cm³.", "Measured on ZnP2 (β, monoclinic, P21/c): density 3.55 g/cm³.", "Measured on ZnP2 (phase not stated): formation enthalpy -24.3 kcal/mol (298 K).", "Measured on ZnP2 (tetragonal, P41212): formation enthalpy -101.7 kJ/mol, or -0.3513 eV/atom (298 K).", "Measured on ZnP2 (phase not stated): formation enthalpy -101.7 kJ/mol (298 K, relative to white phosphorus).", "Measured on ZnP2 (P41212): smallest direct gap 2.46 eV (optical spectra).", "Measured on ZnP2 (P43212): smallest direct gap 2.46 eV (at an unstated temperature).", "Measured on ZnP2 (P41212): volume 19.99 Å³/atom (diffraction).", "Measured on ZnP2 (P43212): volume 19.82 Å³/atom (diffraction)."], "notes_on_the_results": {"notes": ["Through its 4 P, Zn shares corners with 4 Zn (Zn–P–Zn 108 to 117°).", "Another structure of this formula, a measured one (COD 2310696) in space group P4_12_12, lies 2 meV per atom below the crystal, which counts as a tie, and has nearly the same volume.", "No moments survive from a start with parallel spins.", "The band gap is indirect, from a point near k = (0.5, 0.5, 0.49) to a point near k = (0.5, 0.1, 0.08). The least direct gap lies at a point near k = (0, 0.17, 0). Here k is in the reciprocal axes of the conventional cell."]}, "run_times": {"relaxation_and_ground_state": ["The learned potential PET-MAD, first guess at the structure, which DFT may not use (12 atoms): 13 s on 4 vCPUs (AMD EPYC).", "r²SCAN single point, 2 runs (12 atoms): 15 s (48 k-points, spin-polarised) and 15 s (180 k-points) on 4 vCPUs (AMD EPYC).", "r²SCAN relaxation (12 atoms, 48 k-points, 4 steps): 12 s on 4 vCPUs (AMD EPYC).", "r²SCAN single point with band energies, 6 runs (12 atoms, 48 k-points): from 9 s (bands at 10 k-points) to 19 s (bands at 32 k-points) on 4 vCPUs (AMD EPYC), summing to 81 s.", "Together these used 9.1 vCPU-minutes."]}}